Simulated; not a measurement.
{"step": "CH3O* → HCHO* + H*", "face": "hexagonal MoSi₂(10-11)", "about": "Part of a network of reactions for the thermal atomic layer deposition of MoSi2 on itself. The slab was cut from the crystal at rev-vdW-DF2's lattice (a = 4.612, c = 6.600 Å), and is 6.8 Å thick, with its lowest 45% of atoms held and Si outermost. In rev-vdW-DF2 it had the lowest surface energy, by only 0.7%, of 24 endings of 6 low-index faces that aren't polar, each in its smallest cell, at chemical potentials midway between those of the film's equilibria with its two neighbouring solids. In rev-vdW-DF2's tests of this slab with Cl, CO and an adatom, a finer k-mesh than the energies' moved an energy of adsorption by up to 0.02 eV (1.5%), a wider cell (where the site was the same) by 0.02 eV (1.3%), and more held layers by 0.03 eV (2.0%), where the percentages are of those energies' mean size. The solid MoSi2 of a cycle's reactions is the usual form, against which this one's static energy is +0.028 eV an atom in rev-vdW-DF2. The film is taken to be this form of the crystal, though it may grow in another, or be amorphous.", "method": "Plane-wave PAW DFT in our DFT code. rev-vdW-DF2 made the structures and vibrations, from starts that learned potentials proposed, and r²SCAN+rVV10, optB88-vdW and RPBE are single points on those structures. optB88-vdW is close kin to rev-vdW-DF2, so their agreement shows little, and RPBE has no dispersion, so it binds large fragments too weakly. A star marks what is adsorbed. Each fragment is alone in its cell on a clean face, where a film that grows is crowded and rough. Energies are electronic, with no zero-point energy unless they say so. The slab is Mo18Si42, with its lowest 27 atoms held, in a cell of 1.07 nm² by 22.5 Å, with a dipole correction. Its k-mesh is 2×2 shifted for structures and 3×3 for energies, which are extrapolated from a Gaussian smearing of 0.2 eV. Each energy had a search for lower electronic states. rev-vdW-DF2's also tested for a magnet, and the other methods have spin only where it found one. Wavenumbers are with the slab held still, so by the reduced mass the stretch of a bond to one of its atoms is too low, by up to about half where that atom is much the lighter. Reactants and products are each at their lowest found, and apart, from runs that aren't among those timed here. Atoms count as bonded within 1.22 times the sum of their covalent radii plus 0.1 Å, and hollows of different stacking aren't told apart.", "search": "The learned potential PET-MAD began 18 scans and 40 guesses with the bonds half made, and refined the lowest, which it also tried at 24 other places. Another learned potential climbed from 32 copies of the lowest tops. DFT tried 3 of the lowest paths, and a lower one may exist. Moves between sites and conformers are taken to be faster than the step. One calculator jumped between all these structures, which is the likely cause of any warning on its trajectory's energy.", "known_errors": ["Against 15 barriers of small molecules on Ru, Rh, Ir and NiAl, derived from measurements (three are those of functionals that match molecular beams, one of them RPBE), the mean absolute error was 0.41 eV (46% of the mean size) in rev-vdW-DF2, 0.50 (55%) in r²SCAN+rVV10, 0.35 (39%) in optB88-vdW and 0.16 (18%) in RPBE. On average rev-vdW-DF2 put the 7 from the gas 0.56 eV (77%) too low, the 5 splittings on the surface 0.29 eV (31%) too low and the 3 recombinations 0.28 eV (22%) too high. In rev-vdW-DF2, 29 differences between them of over 0.2 eV (0.87 on average) were 58% off, and 86% had the right sign. So rev-vdW-DF2 missed our pass mark (0.2 eV and 25%, with differences under 50% off and 85% right in sign). RPBE met it. Trends between faces are barely tested. No measured case had a halogen, a precursor or a large ligand, or was on Mo or a silicide.", "A random 162 steps were searched again on PET-MAD alone, about three times as hard and from another seed. In rev-vdW-DF2 its top was over 0.1 eV lower (about 14% of a typical barrier) in 24, and that much higher in 11. Only 10 of the lower ones were converged saddles that lead to the products, and those were at most 0.5 eV lower.", "As a test of the program alone, VASP made r²SCAN+rVV10 single points on the same structures for 1099 steps of smaller fragments without spin. Its barriers differed from our DFT code's by a mean 0.004 eV (0.6% of their mean size), and by at most 0.03."], "outcome": "The top is a saddle that was converged on DFT's forces, with a negative curvature along its mode. DFT relaxations from its two sides gave the structures before and after it. Those could stop at 0.05 eV/Å, so either may be a shelf and no true minimum.", "top_above_the_reactants_eV": {"rev-vdW-DF2": 1.57, "r²SCAN+rVV10": 1.65, "optB88-vdW": 1.63, "RPBE": 1.63, "range": "0.08 eV, 5% of their mean size (0.08 eV without RPBE)"}, "reaction_energy_eV": {"rev-vdW-DF2": 0.17, "r²SCAN+rVV10": 0.09, "optB88-vdW": 0.23, "RPBE": 0.08, "range": "0.15 eV, 105% of their mean size (0.14 eV without RPBE)", "signs": "agree"}, "rates": {"about": "By transition-state theory, at kT/h over the highest in free energy of the top and the two sides, with no tunnelling, diffusion or count of equivalent paths. Where two fragments meet, a constant is per site, and is to be multiplied by both coverages. The adsorbate's atoms vibrate harmonically on a rigid slab, with imaginary modes and those under 50 cm⁻¹ raised to that, which understates the entropy of what is loosely bound.", "°C": [200, 300, 400], "forward": {"rev-vdW-DF2_zero_point_change_to_the_top_eV": -0.17, "rev-vdW-DF2_prefactor_over_the_top_at_300_°C_per_s": "2.2e+12", "log10_rate_constant_per_s": {"rev-vdW-DF2": [-2.6, 0.0, 1.9], "r²SCAN+rVV10": [-3.5, -0.7, 1.3], "optB88-vdW": [-3.3, -0.5, 1.4], "RPBE": [-3.2, -0.5, 1.5], "range": [0.9, 0.7, 0.6], "range_without_RPBE": [0.9, 0.7, 0.6]}}, "backward": {"rev-vdW-DF2_zero_point_change_to_the_top_eV": -0.04, "rev-vdW-DF2_prefactor_over_the_top_at_300_°C_per_s": "1.3e+13", "log10_rate_constant_per_s": {"rev-vdW-DF2": [-1.4, 1.2, 3.0], "r²SCAN+rVV10": [-3.1, -0.2, 1.8], "optB88-vdW": [-1.5, 1.1, 3.0], "RPBE": [-3.0, -0.1, 1.9], "range": [1.7, 1.4, 1.2], "range_without_RPBE": [1.7, 1.4, 1.2]}}}, "in_rev-vdW-DF2": {"apart": {"CH3O*": "O to 1 Mo and 1 Si", "HCHO*": "C to 1 Si; O to 1 Si", "H*": "H to 1 Mo and 1 Si"}, "along_the_path": {"before": {"eV_against_the_top_on_the_structures_mesh": -1.57, "parting_C1–H4_Å": 1.1, "bonded": "O to 1 Mo and 1 Si"}, "top": {"eV_against_the_top_on_the_structures_mesh": 0.0, "parting_C1–H4_Å": 1.57, "bonded": "C to 1 Mo; H to 1 Mo and 1 Si; O to 1 Si"}, "after": {"eV_against_the_top_on_the_structures_mesh": -0.22, "parting_C1–H4_Å": 2.13, "bonded": "C to 1 Mo; H to 1 Mo and 1 Si; O to 1 Si"}}, "at_the_top": {"bonds_to_the_slab_Å": {"C1–Mo(s)": [2.51], "H4–Mo(s)": [1.78], "H4–Si(s)": [1.86], "O5–Si(s)": [1.67]}, "own_bonds_Å": {"C1–H2": 1.1, "C1–H3": 1.1, "C1–O5": 1.42}, "bader_charge_e": -1.22, "bader_charges_e": {"C1": 0.28, "H2": 0.02, "H3": 0.03, "H4": -0.22, "O5": -1.33}, "work_function_eV": {"clean": 5.07, "with_it": 4.86}, "d_band_centre_of_the_bonded_atoms_when_clean_eV": -0.1, "largest_move_of_a_slab_atom_Å": 0.78, "wavenumbers_cm-1": "776i 103 168 232 336 530 552 775 943 1218 1247 1411 1731 2896 2995", "structure_Å": "C1 0.00 0.00 1.24; H2 -0.48 0.80 1.84; H3 0.92 -0.34 1.75; H4 0.67 1.20 0.49; O5 -0.87 -1.11 1.17; Mo(s) 0.54 0.53 -1.15; Si(s) 1.55 2.77 0.01; Si(s) -2.24 -1.17 0.23"}}, "notes_on_the_results": {"doubts": ["The top moves an atom of the slab by 0.78 Å, so it doesn't simply lie on the face as that was cut."]}, "run_times": ["a search for a fragment's poses with the learned potential PET-MAD (65 atoms): 180 s on 16 vCPUs (AMD EPYC).", "a search for a step's saddles with the learned potential PET-MAD (65 atoms): 832 s on 16 vCPUs (Intel Xeon).", "rev-vdW-DF2 search for a saddle and its ends in our DFT code, with the learned potential PET-MAD choosing the steps, 2 runs (65 atoms): 275 to 380 s each on 16 vCPUs (AMD EPYC, Intel Xeon).", "rev-vdW-DF2 relaxation of a slab in our DFT code (60 atoms): 35 s on 16 vCPUs (Intel Xeon).", "rev-vdW-DF2 single point on a slab in our DFT code, with a search for lower electronic states, 3 runs (60 to 65 atoms): 17 to 202 s each on 16 vCPUs (AMD EPYC).", "r²SCAN+rVV10 single point on a slab in our DFT code, with a search for lower electronic states, 2 runs (60 to 65 atoms): 61 to 162 s each on 16 vCPUs (AMD EPYC, Intel Xeon).", "optB88-vdW single point on a slab in our DFT code, with a search for lower electronic states, 2 runs (60 to 65 atoms): 37 to 101 s each on 16 vCPUs (AMD EPYC, Intel Xeon).", "RPBE single point on a slab in our DFT code, with a search for lower electronic states, 2 runs (60 to 65 atoms): 22 to 34 s each on 16 vCPUs (AMD EPYC, Intel Xeon).", "searches for saddles and their ends with a learned potential, and not DFT (65 atoms): 25 s on one shared H100.", "rev-vdW-DF2 force constants of an adsorbate by finite differences in our DFT code (65 atoms): 299 s on 16 vCPUs (Intel Xeon)."]}